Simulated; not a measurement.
{"formula": "BaInAlF6", "space_group": "P3m1", "property": "Seebeck coefficient against doping and temperature", "of": {"carriers": "holes"}, "method": {"name": "Boltzmann equation at a constant relaxation time, on HSE06's bands with spin–orbit coupling, as our own script fitted them to its levels and r²SCAN's", "program": "The DFT code and BoltzTraP2 26.3.1", "known_error": "In our only tests with gaps over 1 eV in r²SCAN, on three oxides and TiCoSb, whose gaps reach 2.2 eV, it fell short of all 14 measured coefficients, typically by a third."}, "notes": ["BoltzTraP2 interpolated the bands from 208 k-points that symmetry leaves distinct, and misses further points near the edges by about 1 meV.", "Each mass is that of one parabolic band with as many holes and the same conductivity or Seebeck coefficient.", "The values without an axis are for grains of all orientations side by side.", "While one sign of carrier conducts, the coefficient depends on how the relaxation time changes with energy, and not on its length. The second set of values has scattering in proportion to the density of states, which in doped crystals missed measurements by more, nearly always falling short, and sometimes had the wrong sign.", "Doping only moves the Fermi level in the static crystal's bands, which is crude at 10²¹ per cm³. Phonon drag and polarons are left out, and whether the crystal can be so doped or so heated isn't calculated.", "The remaining notes are on the crystal's structure and ground state.", "The gap of a halide in r²SCAN is typically 25 to 35% too narrow, by our tests."], "caution": "Some of these results are doubtful; see the notes after them.", "structure": {"cell": {"a": 5.639, "c": 4.739}, "sites": [["Ba", "1a", 0, 0, 0], ["In", "1b", "1/3", "2/3", 0.4555], ["Al", "1c", "2/3", "1/3", 0.6624], ["F", "3d", 0.514, 0.486, 0.8815], ["F", "3d", 0.8236, 0.1764, 0.4579]], "relaxed_in": "r²SCAN", "starting_structure": "a calculated one from the Alexandria database"}, "values": {"net_doping_per_cm3": [1e+18, 1e+19, 1e+20, 1e+21], "seebeck_coefficient_microvolt_per_K": {"300 K": [680, 483, 289, 127], "600 K": [773, 575, 378, 187], "900 K": [809, 611, 412, 215]}, "seebeck_coefficient_with_scattering_by_density_of_states_microvolt_per_K": {"300 K": [609, 411, 221, 83], "600 K": [730, 532, 338, 171], "900 K": [802, 604, 407, 224]}, "seebeck_coefficient_by_axis_microvolt_per_K": {"a": {"300 K": [683, 485, 292, 129], "600 K": [777, 579, 381, 191], "900 K": [812, 614, 416, 218]}, "c": {"300 K": [664, 466, 272, 103], "600 K": [740, 542, 344, 151], "900 K": [773, 575, 376, 179]}}, "conductivity_over_relaxation_time_1e18_per_ohm_m_s": {"300 K": [0.013, 0.13, 1.3, 13], "600 K": [0.012, 0.12, 1.2, 12], "900 K": [0.012, 0.12, 1.2, 12]}, "conductivity_over_relaxation_time_by_axis_1e18_per_ohm_m_s": {"a": {"300 K": [0.018, 0.18, 1.7, 17], "600 K": [0.017, 0.17, 1.7, 17], "900 K": [0.016, 0.16, 1.6, 16]}, "c": {"300 K": [0.0049, 0.049, 0.48, 4.0], "600 K": [0.0037, 0.037, 0.36, 3.2], "900 K": [0.003, 0.03, 0.29, 2.6]}}, "fermi_level_below_the_valence_band_top_eV": {"300 K": [-0.14, -0.08, -0.01, 0.08], "600 K": [-0.33, -0.21, -0.09, 0.05], "900 K": [-0.55, -0.37, -0.19, 0.01]}, "conductivity_mass_in_electron_masses": {"300 K": [2.1, 2.1, 2.1, 2.2], "600 K": [2.3, 2.3, 2.3, 2.3], "900 K": [2.4, 2.4, 2.4, 2.4]}, "seebeck_mass_in_electron_masses": {"300 K": [4.3, 4.3, 4.3, 4.8], "600 K": [4.4, 4.4, 4.4, 4.3], "900 K": [3.8, 3.8, 3.8, 3.6]}, "highest_power_factor_over_relaxation_time_1e10_W_per_m_K2_s": {"300 K": 20, "600 K": 42, "900 K": 53}, "doping_at_that_power_factor_per_cm3": {"300 K": 1e+21, "600 K": 1e+21, "900 K": 1e+21}, "seebeck_coefficient_at_that_power_factor_microvolt_per_K": {"300 K": 127, "600 K": 187, "900 K": 215}, "gap_of_these_bands_eV": 5.08}, "ground_state": {"method": "r²SCAN", "program": "dft", "energy_above_hull_meV_per_atom": 50, "magnetic_order": "none"}, "notes_on_the_results": {"notes": ["The bands are r²SCAN's, corrected by a fit to HSE06's own levels at 53 k-points. Near the edges the fit misses a point that is left out of it by about 1 meV, on average.", "The bands have a gap of 5.08 eV, against a gap of 4.45 eV in r²SCAN with spin–orbit coupling.", "Within 0.3 eV of their top, the valence bands have maxima at H (2 valleys). Valleys with a barrier of under 15 meV between them count as one.", "The highest power factor is sought among the dopings of 10¹⁷ to 10²¹ per cm³ that give the coefficient the carriers' own sign, and leave the Fermi level within 0.5 eV of the gap. At 300, 600 and 900 K it is still rising at one of those limits."]}, "run_times": {"this_property": ["r²SCAN+SOC single point with band energies, 2 runs (9 atoms, 80 k-points): 12 s (bands at 51 k-points) and 43 s (bands at 194 k-points) on 16 vCPUs (Intel Xeon).", "r²SCAN+SOC single point with band energies, 2 runs (9 atoms, 80 k-points): 15 s (bands at 9 k-points) and 22 s (bands at 12 k-points) on 4 vCPUs (Intel Xeon).", "Gaussian-process model of a hybrid's correction to the bands, 3 runs: 2 s each on 4 vCPUs (AMD EPYC), summing to 6 s.", "HSE06+SOC single point with band energies, 2 runs (9 atoms, 48 k-points, light settings): 2.4 min (bands at 23 k-points) and 2.9 min (bands at 18 k-points) on 16 vCPUs (Intel Xeon).", "BoltzTraP2, band interpolation and Boltzmann transport (9 atoms, 8 bands, 208 irreducible k-points): 5 s on 4 vCPUs (AMD EPYC).", "BoltzTraP2, band interpolation and search for valleys (9 atoms, 8 bands, 208 irreducible k-points): 3 s on 4 vCPUs (AMD EPYC).", "Together these used 1.7 vCPU-hours."]}}